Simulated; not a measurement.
{"step": "CH2NC(CH3)NCH* → CH2NC(CH3)NC* + H*", "face": "δ-Ni₂Si(100)", "about": "Part of a network of reactions for the thermal atomic layer deposition of Ni2Si on itself. The slab was cut from the crystal at rev-vdW-DF2's lattice (a = 5.016, b = 3.715, c = 7.040 Å), and is 6.9 Å thick, with its lowest 44% of atoms held and Ni outermost. In rev-vdW-DF2 it had the lowest surface energy, by only 1 to 3%, of 57 endings of 9 low-index faces that aren't polar, each in its smallest cell, at chemical potentials midway between those of the film's equilibria with its two neighbouring solids. In rev-vdW-DF2's tests of this slab with Cl, CO and an adatom, a finer k-mesh than the energies' moved an energy of adsorption by up to 0.007 eV (0.5%), a wider cell (where the site was the same) by 0.009 eV (0.7%), and more held layers by 0.07 eV (5.0%), where the percentages are of those energies' mean size. The film is taken to be this form of the crystal, though it may grow in another, or be amorphous.", "method": "Plane-wave PAW DFT in our DFT code. rev-vdW-DF2 made the structures and vibrations, from starts that learned potentials proposed, and r²SCAN+rVV10, optB88-vdW and RPBE are single points on those structures. optB88-vdW is close kin to rev-vdW-DF2, so their agreement shows little, and RPBE has no dispersion, so it binds large fragments too weakly. A star marks what is adsorbed. Each fragment is alone in its cell on a clean face, where a film that grows is crowded and rough. Energies are electronic, with no zero-point energy unless they say so. The slab is Ni48Si24, with its lowest 32 atoms held, in a cell of 1.05 nm² by 25 Å, with a dipole correction. Its k-mesh is 2×2 shifted for structures and 3×3 for energies, which are extrapolated from a Gaussian smearing of 0.2 eV. Each energy had a search for lower electronic states. rev-vdW-DF2's also tested for a magnet, and the other methods have spin only where it found one. Wavenumbers are with the slab held still, so by the reduced mass the stretch of a bond to one of its atoms is too low, by up to about half where that atom is much the lighter. Reactants and products are each at their lowest found, and apart, from runs that aren't among those timed here. Atoms count as bonded within 1.22 times the sum of their covalent radii plus 0.1 Å, and hollows of different stacking aren't told apart.", "search": "The learned potential PET-MAD began 18 scans and 40 guesses with the bonds half made, and refined the lowest, which it also tried at 24 other places. Another learned potential climbed from 32 copies of the lowest tops. DFT tried 3 of the lowest paths, and a lower one may exist. Moves between sites and conformers are taken to be faster than the step. One calculator jumped between all these structures, which is the likely cause of any warning on its trajectory's energy.", "known_errors": ["Against 15 barriers of small molecules on Ru, Rh, Ir and NiAl, derived from measurements (three are those of functionals that match molecular beams, one of them RPBE), the mean absolute error was 0.41 eV (46% of the mean size) in rev-vdW-DF2, 0.50 (55%) in r²SCAN+rVV10, 0.35 (39%) in optB88-vdW and 0.16 (18%) in RPBE. On average rev-vdW-DF2 put the 7 from the gas 0.56 eV (77%) too low, the 5 splittings on the surface 0.29 eV (31%) too low and the 3 recombinations 0.28 eV (22%) too high. In rev-vdW-DF2, 29 differences between them of over 0.2 eV (0.87 on average) were 58% off, and 86% had the right sign. So rev-vdW-DF2 missed our pass mark (0.2 eV and 25%, with differences under 50% off and 85% right in sign). RPBE met it. Trends between faces are barely tested. No measured case had a halogen, a precursor or a large ligand, or was on Mo or a silicide.", "A random 162 steps were searched again on PET-MAD alone, about three times as hard and from another seed. In rev-vdW-DF2 its top was over 0.1 eV lower (about 14% of a typical barrier) in 24, and that much higher in 11. Only 10 of the lower ones were converged saddles that lead to the products, and those were at most 0.5 eV lower.", "As a test of the program alone, VASP made r²SCAN+rVV10 single points on the same structures for 1099 steps of smaller fragments without spin. Its barriers differed from our DFT code's by a mean 0.004 eV (0.6% of their mean size), and by at most 0.03."], "outcome": "The top is a saddle that was converged on DFT's forces, with a negative curvature along its mode. DFT relaxations from its two sides gave the structures before and after it. Those could stop at 0.05 eV/Å, so either may be a shelf and no true minimum.", "top_above_the_reactants_eV": {"rev-vdW-DF2": 0.64, "r²SCAN+rVV10": 0.6, "optB88-vdW": 0.71, "RPBE": 0.57, "range": "0.14 eV, 22% of their mean size (0.11 eV without RPBE)"}, "reaction_energy_eV": {"rev-vdW-DF2": 0.24, "r²SCAN+rVV10": 0.25, "optB88-vdW": 0.25, "RPBE": 0.13, "range": "0.12 eV, 55% of their mean size (0.01 eV without RPBE)", "signs": "agree"}, "rates": {"about": "By transition-state theory, at kT/h over the highest in free energy of the top and the two sides, with no tunnelling, diffusion or count of equivalent paths. Where two fragments meet, a constant is per site, and is to be multiplied by both coverages. The adsorbate's atoms vibrate harmonically on a rigid slab, with imaginary modes and those under 50 cm⁻¹ raised to that, which understates the entropy of what is loosely bound.", "°C": [200, 300, 400], "forward": {"rev-vdW-DF2_zero_point_change_to_the_top_eV": -0.15, "rev-vdW-DF2_prefactor_over_the_top_at_300_°C_per_s": "1.3e+13", "log10_rate_constant_per_s": {"rev-vdW-DF2": [7.8, 8.8, 9.5], "r²SCAN+rVV10": [8.2, 9.2, 9.8], "optB88-vdW": [7.1, 8.2, 9.0], "RPBE": [8.5, 9.4, 10.0], "range": [1.4, 1.2, 1.0], "range_without_RPBE": [1.1, 1.0, 0.8]}}, "backward": {"rev-vdW-DF2_zero_point_change_to_the_top_eV": -0.01, "rev-vdW-DF2_prefactor_over_the_top_at_300_°C_per_s": "5.7e+12", "log10_rate_constant_per_s": {"rev-vdW-DF2": [8.6, 9.3, 9.9], "r²SCAN+rVV10": [9.1, 9.8, 10.3], "optB88-vdW": [7.9, 8.8, 9.4], "RPBE": [8.2, 9.0, 9.6], "range": [1.2, 1.0, 0.9], "range_without_RPBE": [1.2, 1.0, 0.9]}}}, "in_rev-vdW-DF2": {"apart": {"CH2NC(CH3)NCH*": "C to 1 Ni (×2); N to 1 Si; N to 1 Ni", "CH2NC(CH3)NC*": "C to 1 Ni (×3); N to 1 Ni", "H*": "H to 2 Ni"}, "along_the_path": {"before": {"eV_against_the_top_on_the_structures_mesh": -0.11, "parting_C1–H2_Å": 1.22, "bonded": "C to 2 Ni; H to 1 Ni; N to 1 Si; C to 1 Ni"}, "top": {"eV_against_the_top_on_the_structures_mesh": 0.0, "parting_C1–H2_Å": 1.6, "bonded": "C to 2 Ni; H to 1 Ni; N to 1 Si; C to 1 Ni"}, "after": {"eV_against_the_top_on_the_structures_mesh": -0.29, "parting_C1–H2_Å": 2.96, "bonded": "C to 2 Ni; H to 1 Ni and 1 Si; N to 1 Si; C to 1 Ni"}}, "at_the_top": {"bonds_to_the_slab_Å": {"C1–Ni(s)": [1.85, 1.9], "H2–Ni(s)": [1.51], "N9–Si(s)": [1.87], "C10–Ni(s)": [1.95]}, "own_bonds_Å": {"C1–N3": 1.28, "N3–C4": 1.36, "C4–C5": 1.5, "C4–N9": 1.33, "N9–C10": 1.48}, "bader_charge_e": -0.91, "bader_charges_e": {"C1": 0.41, "N3": -1.24, "C4": 1.04, "C5": 0.03, "N9": -1.35, "C10": 0.11}, "work_function_eV": {"clean": 4.95, "with_it": 4.16}, "d_band_centre_of_the_bonded_atoms_when_clean_eV": -1.43, "largest_move_of_a_slab_atom_Å": 0.29, "wavenumbers_cm-1": "618i 37 104 112 147 194 264 265 300 303 411 449 517 550 576 577 629 837 971 1007 1022 1057 1112 1282 1346 1373 1394 1424 1433 1535 1917 2922 2951 2986 3000 3073", "structure_Å": "C1 0.00 0.00 1.09; H2 -1.04 -1.09 1.64; N3 0.48 0.50 2.17; C4 1.40 1.47 2.37; C5 1.70 1.78 3.80; H6 1.09 1.15 4.45; H7 2.77 1.60 4.02; H8 1.51 2.84 4.02; N9 2.04 2.15 1.42; C10 3.03 3.20 1.74; H11 2.56 4.02 2.30; H12 3.87 2.78 2.30; Ni(s) 0.50 0.53 -0.66; Ni(s) -1.09 -1.14 0.13; Si(s) 2.09 2.21 -0.45; Ni(s) 3.68 3.89 0.04"}}, "run_times": ["a search for a fragment's poses with the learned potential PET-MAD (84 atoms): 821 s on 16 vCPUs (AMD EPYC).", "a search for a step's saddles with the learned potential PET-MAD (84 atoms): 1,197 s on 16 vCPUs (Intel Xeon).", "rev-vdW-DF2 search for a saddle and its ends in our DFT code, with the learned potential PET-MAD choosing the steps (84 atoms): 632 s on 16 vCPUs (AMD EPYC).", "rev-vdW-DF2 relaxation of a slab in our DFT code (72 atoms): 23 s on 16 vCPUs (AMD EPYC).", "rev-vdW-DF2 single point on a slab in our DFT code, with a search for lower electronic states, 3 runs (72 to 84 atoms): 17 to 259 s each on 16 vCPUs (AMD EPYC).", "r²SCAN+rVV10 single point on a slab in our DFT code, with a search for lower electronic states, 2 runs (72 to 84 atoms): 100 to 163 s each on 16 vCPUs (AMD EPYC).", "optB88-vdW single point on a slab in our DFT code, with a search for lower electronic states, 2 runs (72 to 84 atoms): 37 to 46 s each on 16 vCPUs (AMD EPYC).", "RPBE single point on a slab in our DFT code, with a search for lower electronic states, 2 runs (72 to 84 atoms): 30 to 66 s each on 16 vCPUs (AMD EPYC, Intel Xeon).", "searches for saddles and their ends with a learned potential, and not DFT (84 atoms): 24 s on one shared H100.", "rev-vdW-DF2 force constants of an adsorbate by finite differences in our DFT code, 2 runs (84 atoms): 528 to 723 s each on 16 vCPUs (AMD EPYC, Intel Xeon)."]}